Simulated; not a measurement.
{"formula": "YOs2", "space_group": "P6_3/mmc", "property": "Mössbauer parameters", "of": {"nucleus": "189Os"}, "method": {"name": "r²SCAN", "program": "dft", "known_error": "These runs use's own PAW data, which differ from the ground state's."}, "notes": ["The parameters are for atoms at rest. Velocities are for the γ ray of 36.2 keV. The coupling is eQVzz, for the ground level's tabulated quadrupole moment Q of +860 mb (Stone, IAEA, INDC(NDS)-0833, 2021). A site's number counts its element's sites in the structure's order.", "The isomer shift is against a source of ¹⁸⁹Ir, from the density at the nucleus by a straight line that is fitted to the measured shifts of 5 sites. So few sites, none of them in an alloy, make the known error itself unsure, and three of them are complex ions, which we calculated in salts of our own choice. We haven't compared this nucleus's calculated couplings with measured ones.", "Spin–orbit coupling is left out, which can move the gradients at and beside Os. In our tests it moved some heavy elements' by next to nothing, and Bi's in Bi₂Se₃ by over half."], "caution": "The crystal's structure or ground state is in some doubt; see the notes after the results.", "values": {"sites": {"Os1": {"isomer_shift_mm_per_s": -1.04, "quadrupole_coupling_mm_per_s": -15.58, "Vzz_1e21_V_per_m2": -21.9, "asymmetry": 0, "Vzz_axis": "along c"}, "Os2": {"isomer_shift_mm_per_s": -1.58, "quadrupole_coupling_mm_per_s": -10.69, "Vzz_1e21_V_per_m2": -15.0, "asymmetry": 0.21, "Vzz_axis": "at right angles to c"}}, "mean_isomer_shift_mm_per_s": -1.45}, "structure": {"cell": {"a": 5.27, "c": 8.915}, "sites": [["Y", "4f", "1/3", "2/3", 0.0657], ["Os", "2a", 0, 0, 0], ["Os", "6h", 0.8289, 0.6578, 0.25]], "relaxed_in": "r²SCAN", "starting_structure": "a calculated one from the Materials Project"}, "ground_state": {"method": "r²SCAN", "program": "dft", "energy_above_hull_meV_per_atom": 0, "magnetic_order": "none"}, "notes_on_the_results": {"notes": ["At Os2, a coarser mesh of k-points changes the quadrupole coupling by 0.62 mm/s.", "By Löwdin's projections in the DFT code, Os1's d orbitals hold 7.01 electrons, and dxy + dx²−y² − (dxz + dyz)/2 − dz² is +0.20, with z along the axis of Vzz; Os2's d orbitals hold 6.95 electrons, and dxy + dx²−y² − (dxz + dyz)/2 − dz² is +0.23, with z along the axis of Vzz. These counts move charge from anions to cations, so they compare only between sites with like neighbours, and to about 0.03 electron. A positive imbalance makes Vzz more positive, but uneven p orbitals, which aren't counted, often outweigh it.", "The remaining notes are on the crystal's structure and ground state.", "Learned potentials relaxed some other structures of this formula and put them higher, and DFT didn't calculate them, so one may still be lower."]}, "run_times": {"this_property": ["r²SCAN single point with electric field gradients (12 atoms, 1,008 k-points): 62 s on 4 vCPUs (Intel Xeon).", "r²SCAN single point with electric field gradients on a coarser k-mesh as a check (12 atoms, 600 k-points): 38 s on 4 vCPUs (Intel Xeon).", "r²SCAN single point (12 atoms, 600 k-points): 27 s on 4 vCPUs (AMD EPYC).", "Together these used 8.5 vCPU-minutes."]}}